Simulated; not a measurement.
{"formula": "Cu2CdGeS4", "space_group": "Pmn2_1", "property": "each d shell's own U and V, and the gap and moments with them", "method": {"name": "linear response for U and V, starting from the crystal as relaxed in r²SCAN", "program": "dft", "settings": {"element": "Cu"}, "run_in": "PBEsol+U+V", "as_run": ["Linear response in the DFT code, in PBEsol, gives this crystal no U. Cu has a full d shell, with every orbital at least 97% filled, and a full shell barely responds to a shift of its levels, so that a U from it would mean nothing."], "in_general": "U, the repulsion within a d shell, and V, that with the ligands' p shells, come from their occupations' response to shifted levels, self-consistently in PBEsol, on the ground state's structure and magnetic order. A U belongs to its functional and orbitals, here the 2+ ions'. Gaps missed measured ones by 0.7 eV on average. A 3d oxide's valence top can be falsely O p, as in LiCoO₂. The DFT code calculates the states, their responses and each U and V. Our own scripts take means, gaps and orbitals' shares from its outputs, and the middle of any V that it gives only as a range."}, "structure": {"cell": {"a": 7.698, "b": 6.536, "c": 6.293}, "sites": [["Cu", "4b", 0.2494, 0.172, 0], ["Cd", "2a", 0, 0.3423, 0.498], ["Ge", "2a", 0, 0.6776, 0.9958], ["S", "2a", 0, 0.3451, 0.9027], ["S", "2a", 0, 0.7047, 0.3523], ["S", "4b", 0.2304, 0.8449, 0.863]], "relaxed_in": "r²SCAN", "starting_structure": "a measured one from the Crystallography Open Database"}, "values": {"mean_U_by_linear_response_in_eV": null, "mean_V_to_the_ligands_by_linear_response_in_eV": null, "band_gap_by_PBEsol+U+V_in_eV": null, "largest_moment_of_an_atom_by_PBEsol+U+V_in_μB": null, "d_share_of_the_valence-band_top_by_PBEsol+U+V_in_%": null}, "notes_on_the_results": {"notes": ["Linear response in the DFT code, in PBEsol, gives this crystal no U. Cu has a full d shell, with every orbital at least 97% filled, and a full shell barely responds to a shift of its levels, so that a U from it would mean nothing."]}, "run_times": {"this_calculation": ["PBEsol+U+V ground state (16 atoms, 2×2×2 k-mesh): 8 s on 16 vCPUs (Intel Xeon)."]}}